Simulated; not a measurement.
{"formula": "PbBi2Te4", "space_group": "R-3m", "property": "a calculation that gave no result", "of": {"calculation": "harmonic phonons", "settings": {"functional": "r2SCAN", "listed": true}}, "method": {"name": "harmonic phonons, for the crystal as relaxed in r²SCAN+rVV10", "program": "dft"}, "notes": ["The remaining notes are on the crystal's structure and ground state.", "The ground state's two gaps alone don't show whether spin–orbit coupling has inverted the bands.", "Without spin–orbit coupling, the gap in r²SCAN+rVV10 of a compound of Pb, Bi or Po can be far wider than the real one, as it is in PbTe and Bi₂Te₃.", "With spin–orbit coupling a gap in r²SCAN+rVV10 is usually too narrow, unless the bands are inverted, so it needn't be nearer the real one than the gap without."], "caution": "Some of these results are doubtful; see the notes after them.", "structure": {"cell": {"a": 4.445, "c": 42.489}, "sites": [["Pb", "3a", 0, 0, 0], ["Bi", "6c", 0, 0, 0.4267], ["Te", "6c", 0, 0, 0.1329], ["Te", "6c", 0, 0, 0.2876]], "relaxed_in": "r²SCAN+rVV10", "starting_structure": "a calculated one from the Materials Project"}, "ground_state": {"method": "r²SCAN+rVV10", "program": "dft", "energy_above_hull_meV_per_atom": 0, "magnetic_order": "none"}, "notes_on_the_results": {"notes": ["The spectrum isn't settled, since in the runs for the forces the crystal didn't keep the energy or the gap with which it relaxed.", "The remaining notes are on the crystal's structure and ground state.", "Learned potentials relaxed some other structures of this formula and put them higher, and DFT didn't calculate them, so one may still be lower."]}, "run_times": {"this_calculation": ["r²SCAN+rVV10 single point (7 atoms, 128 k-points): 12 s on 4 vCPUs (AMD EPYC)."]}}